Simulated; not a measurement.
{"formula": "Cs3GaS3", "space_group": "C2/m", "property": "relaxed structure and formation energy", "method": {"name": "r²SCAN+rVV10", "program": "dft"}, "notes": ["A learned potential took the relaxation's first steps, and DFT finished it. No distortion of lower symmetry was looked for, except any that an order of spins or orbitals brings, so the crystal may be unstable against one.", "The hull is built from a list of measured and predicted phases of these elements, in the same method. Most of those were relaxed by a learned potential and then loosely by DFT, which in a few left the potential's cell as it was.", "A label such as Cs1 counts that element's sites, in the structure's order.", "The formation energy is relative to bcc Cs, α-Ga and orthorhombic S₈.", "The gap in r²SCAN+rVV10 is typically 20 to 30% too narrow, by our tests."], "values": {"formation_energy_eV_per_atom": -1.359, "energy_above_hull_meV_per_atom": 0, "cohesive_energy_eV_per_atom": 3.44, "band_gap_eV": 3.14, "gap_is_direct": true, "least_direct_gap_eV": 3.14, "density_g_per_cm3": 3.92, "volume_Å3_per_atom": 34.19, "magnetic_order": "none", "dimensions_of_bonding": 3, "is_polar": false, "nearest_neighbours_Å": {"Ga–S": 2.25, "Cs–S": 3.38}, "neighbours": {"Cs1": "6 S (2 at 3.39, 2 at 3.57 and 2 at 3.66 Å)", "Cs2": "6 S (2 at 3.38, 2 at 3.62 and 2 at 3.90 Å) and 2 Ga at 3.87 Å", "Cs3": "5 S (1 at 3.40, 2 at 3.46 and 2 at 3.52 Å)", "Ga": "4 S (2 at 2.25, 1 at 2.35 and 1 at 2.37 Å) [GaS₄ tetrahedron, angles 92 to 114°]", "S1": "2 Ga at 2.35 and 2.37 Å (88° apart) and 5 Cs (1 at 3.40, 2 at 3.66 and 2 at 3.90 Å)", "S2": "1 Ga at 2.25 Å and 6 Cs at 3.38 to 3.62 Å"}, "shortest_distances_of_other_pairs_Å": {"Ga–Ga": 3.29, "Cs–Cs": 3.69}, "lowest_mixture_of_other_formulas": [{"formula": "Cs4Ga2S5", "space_group": "P-1", "share_of_atoms": 0.786, "formation_energy_eV_per_atom": -1.329, "structure_is_by_analogy": true}, {"formula": "Cs2S", "space_group": "Pnma", "share_of_atoms": 0.214, "formation_energy_eV_per_atom": -1.279, "structure_is_from": "the Materials Project"}], "energy_above_that_mixture_meV_per_atom": -41}, "structure": {"cell": {"a": 9.095, "b": 13.268, "c": 8.226, "beta": 105.31}, "sites": [["Cs", "4g", 0, 0.175, 0], ["Cs", "4h", 0, 0.2643, 0.5], ["Cs", "4i", 0.3847, 0, 0.1536], ["Ga", "4i", 0.159, 0, 0.6518], ["S", "4i", 0.1027, 0, 0.3556], ["S", "8j", 0.218, 0.3611, 0.2245]], "relaxed_in": "r²SCAN+rVV10", "before_relaxation": {"source": "a calculated one, made by putting other elements into a structure from the Materials Project or the Crystallography Open Database and relaxing it with the learned potential PET-OMat", "space_group": "C2/m", "cell": {"a": 9.275, "b": 13.922, "c": 8.249, "beta": 104.8}, "sites": [["Cs", "4g", 0, 0.1818, 0], ["Cs", "4h", 0, 0.2539, 0.5], ["Cs", "4i", 0.3864, 0, 0.1561], ["Ga", "4i", 0.1599, 0, 0.649], ["S", "4i", 0.0971, 0, 0.3494], ["S", "8j", 0.2177, 0.3657, 0.2284]]}}, "notes_on_the_results": {"notes": ["Through its 4 S, Ga shares an edge with 1 Ga. That count leaves out Cs.", "Another structure of this formula, one built by analogy with a form of Cs₃GaSe₃, in space group P2_1/c, lies 5 meV per atom below the crystal, which counts as a tie, and its volume is about 2% smaller.", "No moments survive from a start with parallel spins.", "The band gap is direct, at Γ."], "on_the_method": {"known_error": "On compounds with a large volume per atom in our tests, it missed measured formation enthalpies by 0.06 eV per atom and volumes by 1.7% on average. Its competing phases and elements may have used any of our builds. Put on one zero, their energies agreed within 0.13 meV per atom in nine of ten, but about one magnetic run in fifty ended in another state."}}, "run_times": {"relaxation_and_ground_state": ["The learned potential PET-MAD, first guess at the structure, which DFT may not use (14 atoms): 17 s on 4 vCPUs (AMD EPYC).", "r²SCAN+rVV10 single point, 2 runs (14 atoms): 5 s (3×3×3 k-mesh, spin-polarised) and 5 s (84 k-points) on 16 vCPUs (AMD EPYC).", "r²SCAN+rVV10 relaxation (14 atoms, 3×3×3 k-mesh, 6 steps): 12 s on 16 vCPUs (Intel Xeon).", "r²SCAN+rVV10 single point with band energies (14 atoms, 3×3×3 k-mesh, bands at 75 k-points): 21 s on 16 vCPUs (Intel Xeon).", "r²SCAN+rVV10 single point with band energies (14 atoms, 3×3×3 k-mesh, bands at 5 k-points): 22 s on 4 vCPUs (Intel Xeon).", "Together these used 14 vCPU-minutes."]}}